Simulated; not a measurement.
{"step": "CH2CHC* → CHCHC* + H*", "face": "CoSi(100)", "about": "Part of a network of reactions for the thermal atomic layer deposition of CoSi on itself. The slab was cut from the crystal at rev-vdW-DF2's lattice (a = 4.419 Å), and is 7.5 Å thick, with its lowest 50% of atoms held and Co and Si outermost. In rev-vdW-DF2 it had the lowest surface energy, by only 1 to 3%, of 29 endings of 6 low-index faces that aren't polar, each in its smallest cell, at chemical potentials midway between those of the film's equilibria with its two neighbouring solids. In rev-vdW-DF2's tests of this slab with Cl, CO and an adatom, a finer k-mesh than the energies' moved an energy of adsorption by up to 0.008 eV (0.5%), a wider cell (where the site was the same) by 0.005 eV (0.3%), and more held layers by 0.01 eV (0.7%), where the percentages are of those energies' mean size. The clean slab has no moment in rev-vdW-DF2, but r²SCAN+rVV10 has a magnetic state that is 20 meV an atom lower, which isn't used.", "method": "Plane-wave PAW DFT in our DFT code. rev-vdW-DF2 made the structures and vibrations, from starts that learned potentials proposed, and r²SCAN+rVV10, optB88-vdW and RPBE are single points on those structures. optB88-vdW is close kin to rev-vdW-DF2, so their agreement shows little, and RPBE has no dispersion, so it binds large fragments too weakly. A star marks what is adsorbed. Each fragment is alone in its cell on a clean face, where a film that grows is crowded and rough. Energies are electronic, with no zero-point energy unless they say so. The slab is Co48Si48, with its lowest 48 atoms held, in a cell of 1.17 nm² by 22.5 Å, with a dipole correction. Its k-mesh is 2×2 shifted for structures and 3×3 for energies, which are extrapolated from a Gaussian smearing of 0.2 eV. Each energy had a search for lower electronic states. rev-vdW-DF2's also tested for a magnet, and the other methods have spin only where it found one. Wavenumbers are with the slab held still, so by the reduced mass the stretch of a bond to one of its atoms is too low, by up to about half where that atom is much the lighter. Reactants and products are each at their lowest found, and apart, from runs that aren't among those timed here. Atoms count as bonded within 1.22 times the sum of their covalent radii plus 0.1 Å, and hollows of different stacking aren't told apart.", "search": "The learned potential PET-MAD began 18 scans and 40 guesses with the bonds half made, and refined the lowest, which it also tried at 24 other places. Another learned potential climbed from 32 copies of the lowest tops. DFT tried 2 of the lowest paths, and a lower one may exist. Moves between sites and conformers are taken to be faster than the step. One calculator jumped between all these structures, which is the likely cause of any warning on its trajectory's energy.", "known_errors": ["Against 15 barriers of small molecules on Ru, Rh, Ir and NiAl, derived from measurements (three are those of functionals that match molecular beams, one of them RPBE), the mean absolute error was 0.41 eV (46% of the mean size) in rev-vdW-DF2, 0.50 (55%) in r²SCAN+rVV10, 0.35 (39%) in optB88-vdW and 0.16 (18%) in RPBE. On average rev-vdW-DF2 put the 7 from the gas 0.56 eV (77%) too low, the 5 splittings on the surface 0.29 eV (31%) too low and the 3 recombinations 0.28 eV (22%) too high. In rev-vdW-DF2, 29 differences between them of over 0.2 eV (0.87 on average) were 58% off, and 86% had the right sign. So rev-vdW-DF2 missed our pass mark (0.2 eV and 25%, with differences under 50% off and 85% right in sign). RPBE met it. Trends between faces are barely tested. No measured case had a halogen, a precursor or a large ligand, or was on Mo or a silicide.", "A random 162 steps were searched again on PET-MAD alone, about three times as hard and from another seed. In rev-vdW-DF2 its top was over 0.1 eV lower (about 14% of a typical barrier) in 24, and that much higher in 11. Only 10 of the lower ones were converged saddles that lead to the products, and those were at most 0.5 eV lower.", "As a test of the program alone, VASP made r²SCAN+rVV10 single points on the same structures for 1099 steps of smaller fragments without spin. Its barriers differed from our DFT code's by a mean 0.004 eV (0.6% of their mean size), and by at most 0.03."], "outcome": "The top is a saddle that was converged on DFT's forces, with a negative curvature along its mode. DFT relaxations from its two sides gave the structures before and after it. Those could stop at 0.05 eV/Å, so either may be a shelf and no true minimum. The saddle's mode hardly changes the reacting C–H distance, so it's mainly another motion, such as a turn, a slide or an approach to the slab.", "top_above_the_reactants_eV": {"rev-vdW-DF2": 0.89, "r²SCAN+rVV10": 0.85, "optB88-vdW": 0.91, "RPBE": 0.95, "range": "0.10 eV, 11% of their mean size (0.06 eV without RPBE)"}, "reaction_energy_eV": {"rev-vdW-DF2": 0.28, "r²SCAN+rVV10": 0.23, "optB88-vdW": 0.36, "RPBE": 0.27, "range": "0.13 eV, 46% of their mean size (0.13 eV without RPBE)", "signs": "agree"}, "rates": {"about": "By transition-state theory, at kT/h over the highest in free energy of the top and the two sides, with no tunnelling, diffusion or count of equivalent paths. Where two fragments meet, a constant is per site, and is to be multiplied by both coverages. The adsorbate's atoms vibrate harmonically on a rigid slab, with imaginary modes and those under 50 cm⁻¹ raised to that, which understates the entropy of what is loosely bound.", "°C": [200, 300, 400], "forward": {"rev-vdW-DF2_zero_point_change_to_the_top_eV": -0.16, "rev-vdW-DF2_prefactor_over_the_top_at_300_°C_per_s": "9.4e+12", "log10_rate_constant_per_s": {"rev-vdW-DF2": [5.1, 6.6, 7.6], "r²SCAN+rVV10": [5.5, 6.9, 7.8], "optB88-vdW": [4.9, 6.4, 7.4], "RPBE": [4.5, 6.0, 7.1], "range": [1.0, 0.9, 0.7], "range_without_RPBE": [0.6, 0.5, 0.4]}}, "backward": {"rev-vdW-DF2_zero_point_change_to_the_top_eV": -0.02, "rev-vdW-DF2_prefactor_over_the_top_at_300_°C_per_s": "1.5e+13", "log10_rate_constant_per_s": {"rev-vdW-DF2": [6.9, 8.0, 8.8], "r²SCAN+rVV10": [6.7, 7.9, 8.7], "optB88-vdW": [7.5, 8.6, 9.3], "RPBE": [6.2, 7.5, 8.4], "range": [1.3, 1.1, 0.9], "range_without_RPBE": [0.8, 0.7, 0.6]}}}, "in_rev-vdW-DF2": {"apart": {"CH2CHC*": "C to 2 Co and 2 Si; C to 1 Co (×2)", "CHCHC*": "C to 2 Co and 2 Si; C to 1 Co; C to 1 Co and 1 Si", "H*": "H to 1 Co and 1 Si"}, "along_the_path": {"before": {"eV_against_the_top_on_the_structures_mesh": -0.43, "parting_C4–H6_Å": 1.13, "bonded": "C to 2 Co and 2 Si; C to 1 Co; H to 1 Co"}, "top": {"eV_against_the_top_on_the_structures_mesh": 0.0, "parting_C4–H6_Å": 2.0, "bonded": "C to 2 Co and 2 Si; C to 1 Co; H to 1 Co"}, "after": {"eV_against_the_top_on_the_structures_mesh": -0.18, "parting_C4–H6_Å": 2.21, "bonded": "C to 2 Co and 2 Si; C to 1 Co; H to 1 Co and 1 Si"}}, "at_the_top": {"bonds_to_the_slab_Å": {"C1–Si(s)": [1.81, 1.93], "C1–Co(s)": [2.17, 2.22], "C4–Co(s)": [1.94], "H6–Co(s)": [1.5]}, "own_bonds_Å": {"C1–C2": 1.46, "C2–H3": 1.1, "C2–C4": 1.36, "C4–H5": 1.09}, "bader_charge_e": -1.88, "bader_charges_e": {"C1": -1.54, "C2": -0.03, "H3": 0.03, "C4": -0.21, "H5": 0.03, "H6": -0.16}, "work_function_eV": {"clean": 4.79, "with_it": 4.64}, "d_band_centre_of_the_bonded_atoms_when_clean_eV": -1.15, "largest_move_of_a_slab_atom_Å": 0.34, "wavenumbers_cm-1": "251i 154 266 317 399 414 489 534 709 762 880 1065 1135 1246 1430 1859 2995 3046", "structure_Å": "C1 0.00 0.00 0.62; C2 -0.09 -0.77 1.86; H3 0.18 -0.28 2.81; C4 -0.43 -2.08 1.81; H5 -0.43 -2.68 2.73; H6 -2.12 -2.94 1.16; Co(s) -1.67 -0.24 -0.83; Si(s) 0.44 -1.21 -0.81; Si(s) -0.10 1.74 0.13; Co(s) 2.02 0.38 -0.05; Co(s) -1.05 -2.80 0.12"}}, "run_times": ["a search for a fragment's poses with the learned potential PET-MAD (102 atoms): 828 s on 16 vCPUs (AMD EPYC).", "a search for a step's saddles with the learned potential PET-MAD (102 atoms): 1,240 s on 16 vCPUs (AMD EPYC).", "rev-vdW-DF2 search for a saddle and its ends in our DFT code, with the learned potential PET-MAD choosing the steps (102 atoms): 815 s on 16 vCPUs (AMD EPYC).", "rev-vdW-DF2 relaxation of a slab in our DFT code (96 atoms): 26 s on 16 vCPUs (AMD EPYC).", "rev-vdW-DF2 single point on a slab in our DFT code, with a search for lower electronic states, 3 runs (96 to 102 atoms): 20 to 525 s each on 16 vCPUs (AMD EPYC).", "r²SCAN+rVV10 single point on a slab in our DFT code, with a search for lower electronic states, 2 runs (96 to 102 atoms): 140 to 279 s each on 16 vCPUs (AMD EPYC).", "optB88-vdW single point on a slab in our DFT code, with a search for lower electronic states, 2 runs (96 to 102 atoms): 38 to 86 s each on 16 vCPUs (AMD EPYC).", "RPBE single point on a slab in our DFT code, with a search for lower electronic states, 2 runs (96 to 102 atoms): 33 to 58 s each on 16 vCPUs (AMD EPYC).", "searches for saddles and their ends with a learned potential, and not DFT (102 atoms): 17 s on one shared H100.", "rev-vdW-DF2 force constants of an adsorbate by finite differences in our DFT code (102 atoms): 782 s on 16 vCPUs (AMD EPYC)."]}